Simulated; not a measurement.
{"property": "core-level binding energies and their shifts (XPS)", "surface": "Ru(0001), with a quarter layer of O in hcp hollows (2×2)", "species": "SiCl4 (silicon tetrachloride), adsorbed whole. 1 of its Cl is bonded to 1 Ru of the surface.", "structure_from": "r²SCAN+rVV10 in our DFT code relaxed it, after a search with a learned potential. It's the lowest structure found in which the adsorbate stays whole, but the search also met a lower product of a reaction. In that functional it lies at -0.79 eV from the clean slab and the free adsorbate.", "series": ["Core levels after adsorption of the chlorosilanes on Ru(0001), with a quarter layer of O in hcp hollows (2×2), changing the number of Cl", "Core levels after adsorption of the methylchlorosilanes on Ru(0001), with a quarter layer of O in hcp hollows (2×2), changing the number of Cl", "Core levels after adsorption of the compounds SiX4 on Ru(0001), with a quarter layer of O in hcp hollows (2×2), changing the ligands", "Core levels after adsorption of the compounds MCl4 on Ru(0001), with a quarter layer of O in hcp hollows (2×2), changing the central atom M", "Core levels after adsorption of SiCl4 on metals with adsorbed O, changing the metal, with its usual cover of O", "Core levels after adsorption of SiCl4 on the metals, nitrides and oxides that meet in selective deposition, changing the surface", "Core levels after adsorption of SiCl4 on Ru(0001), changing how the surface is ended"], "slab": "The slab was cut from the bulk crystal, with 4 atomic layers. The lowest 2 are held at the bulk's places. Here its cell has 64 Ru, 4 O, Si and 4 Cl in all, on 1.01 nm², which makes 0.99 of the added species per nm².", "definition": "A binding energy is the energy that takes one electron out of that atom's core shell, with the other electrons relaxed and the nuclei held, as in the main line of an X-ray photoelectron spectrum (XPS). It counts from the Fermi level. For a shift from a gas, the clean face's work function is added. A shift is this line less the other, so that a positive one is a higher binding energy. Its initial-state part is the change in the depth of the shell's Kohn–Sham level without a hole, and its final-state part is the rest, which is negative where the hole is better screened. Satellites, multiplets and vibrations are left out.", "method": "Plane-wave PAW DFT in VASP 6.6.1, in r²SCAN, RPBE and PBEsol, all on that one structure, with a cutoff of 450 eV, real-space projectors, Gaussian smearing of 0.15 eV, a shifted 3×3 mesh, and the Coulomb kernel cut off across the vacuum. The PAW files are Ru, O, Si_GW and Cl_GW. Each energy is the difference of two self-consistent total energies, with and without the hole (ΔSCF). The hole is spherical and has no spin, and the rest of the core is frozen. The runs have no spin. The electron goes to the Fermi level. Our own classical correction, for a charge and its mirror image with the calculated dipole, takes out the repulsion of the hole's periodic images. Charges are Bader's, from critic2, and count the hole's own. They're only a rough guide to a shift, since a hole makes its atom's basin swell, and the border between two atoms of one element moves easily. So a species' gain of Bader electrons overstates what the hole draws from the slab, most of all where its atom is bonded to the surface. A bond here is a distance within about 0.4 Å of the sum of two covalent radii.", "scale": "The calculation gives only differences, so each functional is made to match one measured line of each element, which no shift depends on: Si 2p3/2 at 107.1 eV in SiH4 gas (our estimate from the 107.3 eV that Ozaki et al., 2016 give for Si 2p, which we take for the doublet's centre); Cl 2p3/2 at 207.39 eV in HCl gas (as given by Beach, 1985); Ru 3d5/2 at 280 eV from the Fermi level in ruthenium (as given by the X-Ray Data Booklet).", "known_errors": "Our lab check was on faces of metals, clean and with atoms or small molecules. r²SCAN missed 19 measured shifts of the substrate's own top atoms by 0.07 eV on average, or 20% of their mean size (RPBE by 0.06 eV and PBEsol by 0.06 eV), and by 0.1 at most, and had the right sign in 15 of the 15 of 0.2 eV or more. It missed 34 binding energies by 0.20 eV on average, or 0.05% (RPBE by 0.26 eV and PBEsol by 0.27 eV), and by 0.7 at most. In a change of those from one species or surface to another it missed by 0.29 eV, or 23% of the changes' mean size. That met our own marks. It had no case like this one, with such a species on this sort of substrate, so these values' errors may be larger. On the molecules by which we chose the PAW files, r²SCAN's shifts differed on average from those of all-electron PySCF, whose whole core relaxes, by 0.18 eV for Si (7%; 6 molecules; 0.11 eV in the final-state part alone), 0.09 eV for Cl (3%; 7 molecules; 0.03 eV in the final-state part alone) and 0.34 eV for Ru (5%; 3 molecules; 0.07 eV in the final-state part alone). In tests on Al, Cu or Ru, a line moved by 0.02 eV on average and 0.07 at most with the holes twice as far apart, at the same coverage (6 holes, in PBEsol); by 0.01 eV on average and 0.02 at most with a finer k-mesh (6 holes, in PBEsol); by 0.04 eV on average and 0.14 at most with a cutoff of 600 eV and exact projectors (6 holes, in r²SCAN). At the top of a tall species the holes' distance moved one by 0.11 eV. No thicker slab of a metal was tested. No shift of a surface species from a free molecule was checked against measurements, and such a one also has the error of the face's vacuum level. The lines are for this coverage, and include the field of the species in the other cells. In three PBEsol tests outside metals, a quarter of the coverage moved a line by 0.14 to 0.37 eV, or 14 to 27% of the species' change to the vacuum level. A line also depends on its structure: bonds 0.02 Å shorter moved one molecule's Hf 4f by 0.22 eV.", "substrate": {"about": "Its own lines are of a hole in a supercell of 96 atoms of the bulk crystal, at the slab's calculated lattice. The scales' crystals have lattices of their own, so even a pure metal's line can differ a little from the one that sets its scale.", "binding_energy_eV": {"Ru 3d5/2": {"r²SCAN": 279.99, "RPBE": 280.0, "PBEsol": 279.99}}, "clean_face's_work_function_eV": {"r²SCAN": 5.21, "RPBE": 5.02, "PBEsol": 5.3}, "work_function_with_the_species_in_r²SCAN_eV": 4.7}, "lines": [{"line": "Si 2p3/2", "atom": "Si1", "which_is": "Si in SiCl4, bonded to 4 Cl", "atoms_like_it_with_itself": 1, "bond_lengths_ang": {"Cl": [2.01, 2.01, 2.02, 2.07]}, "height_over_the_clean_face's_outermost_heavy_atom_ang": 2.8, "binding_energy_eV": {"r²SCAN": 103.43, "RPBE": 103.14, "PBEsol": 103.09}, "shifts": [{"from": "free SiCl4's Si bonded to 4 Cl", "eV": {"r²SCAN": -1.56, "RPBE": -1.75, "PBEsol": -1.59}, "initial-state_part_in_r²SCAN_eV": 0.74, "final-state_part_in_r²SCAN_eV": -2.3}], "in_r²SCAN": {"bader_charge_without_and_with_the_hole_e": [2.88, 2.02], "species'_gain_of_bader_electrons_with_the_hole": 0.77, "correction_for_the_hole's_images_already_included_eV": -0.03}}, {"line": "Cl 2p3/2", "atom": "Cl2", "which_is": "Cl in SiCl4, bonded to Si, and to Ru of the surface", "atoms_like_it_with_itself": 1, "bond_lengths_ang": {"Si": [2.07], "surface Ru": [2.61]}, "height_over_the_clean_face's_outermost_heavy_atom_ang": 1.4, "binding_energy_eV": {"r²SCAN": 200.28, "RPBE": 200.19, "PBEsol": 200.14}, "shifts": [{"from": "free SiCl4's Cl bonded to Si", "eV": {"r²SCAN": -1.23, "RPBE": -1.39, "PBEsol": -1.26}, "initial-state_part_in_r²SCAN_eV": 1.19, "final-state_part_in_r²SCAN_eV": -2.42}], "in_r²SCAN": {"bader_charge_without_and_with_the_hole_e": [-0.71, -0.12], "species'_gain_of_bader_electrons_with_the_hole": 0.45, "correction_for_the_hole's_images_already_included_eV": -0.05}}, {"line": "Cl 2p3/2", "atom": "Cl3", "which_is": "Cl in SiCl4, bonded to Si", "atoms_like_it_with_itself": 3, "bond_lengths_ang": {"Si": [2.01]}, "height_over_the_clean_face's_outermost_heavy_atom_ang": 2.6, "binding_energy_eV": {"r²SCAN": 200.45, "RPBE": 200.36, "PBEsol": 200.27}, "shifts": [{"from": "free SiCl4's Cl bonded to Si", "eV": {"r²SCAN": -1.05, "RPBE": -1.22, "PBEsol": -1.13}, "initial-state_part_in_r²SCAN_eV": 0.69, "final-state_part_in_r²SCAN_eV": -1.74}], "in_r²SCAN": {"bader_charge_without_and_with_the_hole_e": [-0.72, -0.05], "species'_gain_of_bader_electrons_with_the_hole": 0.49, "correction_for_the_hole's_images_already_included_eV": -0.1}}, {"line": "Ru 3d5/2", "atom": "Ru4", "which_is": "surface Ru bonded to 9 Ru, and to Cl of the species", "atoms_like_it_with_itself": 1, "bond_lengths_ang": {"Ru": "2.58 to 2.72", "species Cl": [2.61]}, "height_over_the_clean_face's_outermost_heavy_atom_ang": -1.2, "binding_energy_eV": {"r²SCAN": 279.57, "RPBE": 279.59, "PBEsol": 279.63}, "shifts": [{"from": "the substrate's own line", "eV": {"r²SCAN": -0.43, "RPBE": -0.4, "PBEsol": -0.36}, "initial-state_part_in_r²SCAN_eV": -0.39, "final-state_part_in_r²SCAN_eV": -0.04}], "in_r²SCAN": {"bader_charge_without_and_with_the_hole_e": [0.04, -0.23], "correction_for_the_hole's_images_already_included_eV": 0.0}}], "agreement_of_the_functionals": {"shifts_whose_sign_they_agree_on": 4, "shifts_whose_sign_they_disagree_on": 0, "their_mean_span": "0.14 eV, or 13% of the shifts' mean size"}, "clean_face's_top_atoms'_binding_energies_in_r²SCAN_eV": ["Ru bonded to O and 9 Ru, 1.1 Å deep: 280.10", "Ru bonded to 9 Ru, 1.2 Å deep: 279.49", "Ru bonded to 12 Ru, 3.2 Å deep: 280.20"], "structure": {"about": "In Å, with z along the outward normal. The atoms with lines are numbered, and the rest of the species and the slab's nearest atoms follow.", "cell_ang": [[10.788, 0.0, 0.0], [-5.394, 9.343, 0.0], [0.0, 0.0, 23.0]], "atoms": ["Si1 0.00 0.00 0.00", "Cl2 -0.04 -1.55 -1.38", "Cl3 1.68 1.08 -0.24", "Ru4 -0.05 -1.28 -3.98", "Cl 0.03 -0.91 1.80", "Cl -1.67 1.11 -0.18", "Ru -0.05 -2.87 -6.01", "Ru -1.43 -0.50 -6.01", "Ru 1.32 -0.50 -6.01", "Ru -1.49 1.01 -3.93", "Ru -2.76 -1.20 -3.93", "Ru 2.66 -1.20 -3.93", "Ru 1.39 1.01 -3.93", "Ru -1.32 -3.68 -3.93", "Ru 1.23 -3.68 -3.93", "O -0.05 1.82 -2.81", "O 2.65 -2.85 -2.80", "O -2.74 -2.85 -2.80"]}, "run_times": ["the ground state of a slab in VASP, in PBEsol and then RPBE and then r²SCAN (73 atoms): 1,201 s on 16 vCPUs (AMD EPYC).", "a core hole of a slab in VASP, in PBEsol and then RPBE and then r²SCAN, 4 runs (73 atoms): 1,666 to 2,865 s each on 16 vCPUs (AMD EPYC, Intel Xeon)."]}